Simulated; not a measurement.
{"film": "amorphous In–Zn oxide (In:Zn = 5:1)", "defect": "two H in an oxygen vacancy", "method": "Plane-wave PAW DFT in VASP 6.6.1, with the potentials In_d, Ga_d_GW, Zn, O and H, at 450 eV, in a periodic amorphous cell of about 72 metal atoms, made self-consistent at the one k-point (¼, ¼, ¼). Each run begins with a rough one in PBEsol, which in a charged cell gives a BRMIX warning, as it starts from neutral atoms. Every run is a single point at a structure that r²SCAN relaxed in our DFT code, in a cell that a learned potential had quenched. A defect's structure is a minimum from a search about one site. It needn't be the lowest there, nor its charge the stable one. The cell has one defect for about 100 O, and a uniform background cancels any charge. Its O are matched to the perfect film's by the least movement, which also names any vacant site, and a distance from the defect is from the nearest of that site and its H. r²SCAN and LAK are meta-GGAs, and HSE06 is a screened hybrid. A shift is a core electron's binding energy, as XPS sees it, less its element's mean in the perfect cell. An initial-state shift has no hole, and is that of the depth of r²SCAN's 1s level, for the metals too. A shift with the hole comes from the cost in total energy of taking an electron from one atom's O 1s, In 3d, Ga 2p or Zn 2p shell and out of the cell, while the valence electrons relax, without spin, and the atoms and the other core electrons are held. That cost less the 1s level's depth is set against its mean over eight O, or two atoms of that metal, drawn at random from the perfect cell, and the difference is added to the initial-state shift. A defect's cell is aligned with the perfect one on the levels of the half of the atoms that lie furthest from the defect. The atoms described are any hydroxyl's O, the nearest metal to any H on metal and, where electrons are trapped, the nearby metal or pair of metals whose spheres gain most s electrons in r²SCAN. Beside an H, those must also match the metals that hold the electrons in our DFT code. If that leaves no O or no metal, the most changed one is added, which is that within 4 Å whose 1s level the defect moves most, up or down. In, Ga and Zn count as bonded to O within 2.65, 2.35 and 2.5 Å, and to H within 2.45, 2.2 and 2.25, and H to O within 1.3.", "film's_making": "The film is modelled by 7 cubic, periodic and stoichiometric cells of 174 atoms, with no surface and no hydrogen of their own. A learned potential cooled each from a melt, at 30 K/ps from 1,900 to 700 K, at no pressure. Most compositions were cooled more slowly, but those like this one then tend to crystallise. 1 more of this film's cells was dropped for beginning to crystallise. r²SCAN relaxed the cells to zero pressure, though a cube keeps a shear stress of about 1 GPa, and aged them: it put a vacancy (neutral, and +2) or a proton at each O, or a hydride beside each metal atom, relaxed, undid that and relaxed again, and kept any form that was over 0.04 eV lower with no O–O or metal–metal bond. A wider search can still find lower ones. A sputtered or ALD film isn't made so, and its structure may differ.", "known_errors": "An initial-state shift can have the wrong sign beside a defect: in our first 450 or so defects, r²SCAN's hole added 0.4 to 1.0 eV at a hydroxyl, and took 0.3 to 1.0 eV from a metal with trapped electrons, 0.2 ± 0.1 from a hydride's metal and 0.1 ± 0.2 from an O beside a vacancy. Beside a charged defect that was alone, with no free carriers, the shifts would be roughly 0.2 eV higher for each positive charge and lower for each negative one, which can be 100% of them, and that isn't added. The few drawn atoms leave the zero of the shifts with a hole unsure by about 0.04 eV, or 8% of a shift of 0.5 eV. In five defects' cells, a cutoff of 600 eV or four k-points moved r²SCAN's shifts by at most 0.01 eV, or 2% of their mean size. Between gases, such shifts were within about 5% of those of PySCF with all electrons, though each metal had only two or three gases. No larger cell was tried, and no second code has repeated a film.", "lab_check": "Against hydroxyls' measured O 1s shifts in eight crystalline hydroxides and oxyhydroxides, r²SCAN's were 14% (0.16 eV) off on average, mostly too small, which passes our bar of 25%. LAK's and HSE06's were 12% off. In amorphous InGaZnO₄, ZnGa₂O₄ and ZnAl₂O₄, seven separations of O 1s from a metal's line, less the same in that metal's own oxide, were 92% (0.23 eV) off in r²SCAN, which misses that bar, though the sources themselves scatter by 0.1 to 0.3 eV. The shifts of metal–metal bonds in GaSe and InSe had the right sign and were 33% too small, but are too few for a test. No shift at a vacancy or a hydride was checked.", "series": "XPS shifts: pairs of H in oxygen vacancies in amorphous In–Zn oxide (In:Zn = 5:1)", "cell": {"name": "cell 5, site 113", "atoms_with_no_defect": "In60 Zn12 O102", "side_Å": 13.24, "film's_density_g/cm³": 6.63}, "charge": "0", "hydrogen_is": "two H on metals", "metals_about_the_vacant_site_in_the_perfect_film": "In3", "atoms_within_4_Å_of_the_defect_or_described_below,_by_their_numbers_in_this_cell,_xyz_in_Å": "the vacant site: 0.14 0.12 -0.32; H 173: 0.00 0.00 0.00; H 174: 2.42 0.90 -1.28; In 13: 1.84 0.90 -3.01; In 50: 0.11 0.82 1.66; In 37: -0.09 -1.64 -1.34; Zn 62: 3.53 -0.66 -0.26; In 1: -1.66 1.18 -0.96; O 116: -0.67 2.44 0.42; O 76: -0.71 -2.43 0.48; O 124: 3.98 0.26 -3.31; O 85: 0.07 1.99 -2.28; O 103: 4.80 0.86 0.18; O 168: 2.05 -1.85 -1.01; O 105: 2.43 3.46 0.03; O 156: -2.12 -0.83 -1.86; O 109: -2.94 0.07 0.43; Zn 68: -2.12 -1.57 1.43; O 74: 0.36 -0.58 -3.24; In 31: 0.61 3.58 -1.07; In 36: 3.75 2.43 1.33; In 42: 5.69 0.71 -1.84; O 99: 1.90 1.70 2.20; O 130: 0.74 -0.49 3.30; O 145: -1.65 1.14 2.83; O 169: 5.12 -1.39 -1.38; O 120: 3.18 -1.20 1.62; O 143: 5.54 2.86 -1.68; Zn 65: 2.25 -2.88 0.64; O 82: 1.99 1.88 -4.92; In 2: 3.95 4.41 -1.09; In 8: 4.36 -1.83 -3.29; O 106: 2.11 4.68 -2.43", "about_this_form": ["The perfect film here is a lower form of the cell, to which the search for this defect led, though the drawn atoms are the first form's."], "atoms": [{"line": "O 1s of atom 156", "is": "the most changed O within 4 Å", "neighbours_(and_how_many_O_each_metal_has)": "In at 2.13 Å (6 O), In at 2.24 Å (5 O), In at 2.25 Å (5 O), In at 2.31 Å (5 O)", "from_the_defect_Å": 2.89, "in_the_perfect_film": "In at 2.10 Å (6 O), In at 2.15 Å (6 O), In at 2.25 Å (5 O), In at 2.30 Å (6 O)", "moved_from_there_Å": 0.16, "initial-state_shift_in_r²SCAN_eV": 0.36, "of_which_the_change_from_the_perfect_film_eV": 0.47, "shift_with_the_hole_eV": {"r²SCAN": 0.14, "LAK": 0.15, "HSE06": 0.16}}, {"line": "In 3d of atom 50", "is": "the nearest metal to an H on metal", "neighbours": "O at 2.07, 2.13, 2.18 and 2.19 Å; H at 1.85 Å; nearest metal In at 3.15 Å", "from_the_defect_Å": 1.85, "in_the_perfect_film": "O at 2.04, 2.08, 2.15, 2.20 and 2.22 Å; nearest metal In at 3.10 Å", "moved_from_there_Å": 0.07, "initial-state_shift_in_r²SCAN_eV": 0.63, "of_which_the_change_from_the_perfect_film_eV": 0.48, "shift_with_the_hole_eV": {"r²SCAN": 0.42, "LAK": 0.42, "HSE06": 0.46}}, {"line": "In 3d of atom 13", "is": "the nearest metal to an H on metal", "neighbours": "O at 2.10, 2.15, 2.21 and 2.25 Å; H at 1.83 Å; nearest metal In at 3.53 Å", "from_the_defect_Å": 1.83, "in_the_perfect_film": "O at 2.04, 2.04, 2.07 and 2.09 Å; nearest metal In at 3.40 Å", "moved_from_there_Å": 0.51, "initial-state_shift_in_r²SCAN_eV": 0.3, "of_which_the_change_from_the_perfect_film_eV": -0.06, "shift_with_the_hole_eV": {"r²SCAN": 0.1, "LAK": 0.08, "HSE06": 0.11}}], "other_atoms_within_4_Å": {"columns": "the atom (and its neighbours), its distance from the defect in Å, its initial-state shift in r²SCAN, and the change in that from the perfect film, in eV", "rows": ["In 37 (5 O and 1 H, was 6 O) 2.05 0.01 0.66", "Zn 62 (4 O and 1 H, was 4 O) 2.16 0.25 0.00", "In 1 (5 O and 1 H, was 5 O) 2.18 0.80 0.58", "O 116 (In3Zn) 2.56 0.56 0.28", "O 76 (In2Zn) 2.58 -0.52 0.31", "O 124 (In4, was In3) 2.63 0.19 -0.30", "O 85 (In4, was In3) 2.71 0.24 0.00", "O 103 (In3Zn) 2.79 0.08 0.13", "O 168 (InZn3, was In2Zn2) 2.79 -0.12 0.13", "O 105 (In4) 2.88 0.08 -0.11", "O 109 (In3Zn) 2.98 0.67 0.37", "Zn 68 (4 O) 3.00 0.35 0.30", "O 74 (In4) 3.01 0.07 0.05", "In 31 (6 O) 3.25 0.16 0.06", "In 36 (6 O) 3.31 0.00 0.04", "In 42 (6 O, was 5 O) 3.32 0.32 -0.12", "O 99 (In4) 3.37 0.24 -0.02", "O 130 (In3Zn) 3.41 0.13 0.09", "O 145 (In3) 3.46 0.02 0.08", "O 169 (In3Zn) 3.54 0.14 -0.46", "O 120 (In2Zn2) 3.66 -0.34 -0.30", "O 143 (In4) 3.70 0.03 -0.30", "Zn 65 (5 O) 3.71 -0.26 -0.07", "O 82 (In3, was In4) 3.79 0.04 -0.17", "In 2 (6 O) 3.83 0.19 -0.17", "In 8 (5 O) 3.90 0.24 -0.01", "O 106 (In4) 3.97 0.11 0.10"]}, "initial-state_shifts_in_r²SCAN_of_the_cell's_101_O": {"mean_change_from_the_perfect_film_of_the_18_within_4_Å_eV": 0.02, "greatest_eV": {"here": 0.79, "at_the_same_sites_in_the_perfect_film": 0.63}, "number_over_+0.8_eV": {"here": 0, "at_the_same_sites_in_the_perfect_film": 0}}, "mean_seconds_for_one_hole_on_16_vCPUs,_with_the_last_two_starting_from_r²SCAN's_orbitals": {"the start in PBEsol": 222, "r²SCAN": 312, "LAK": 486, "HSE06": 2316}, "run_times": ["r²SCAN ground state, with core levels and field gradients, in VASP, 2 runs (174 to 175 atoms): 564 to 782 s each on 16 vCPUs (AMD EPYC, Intel Xeon).", "single points with a core hole in r²SCAN, then LAK, then HSE06, in VASP, 3 runs (175 atoms): 2,818 to 3,976 s each on 16 vCPUs (AMD EPYC, Intel Xeon).", "LAK ground state, with core levels and field gradients, in VASP (175 atoms): 650 s on 16 vCPUs (Intel Xeon).", "HSE06 ground state, with core levels and field gradients, in VASP (175 atoms): 3,518 s on 16 vCPUs (AMD EPYC)."]}